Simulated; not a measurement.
{"formula": "Zr8Pd3Ag", "space_group": "P4/mmm", "property": "orbital make-up of the electronic states", "method": {"name": "r²SCAN, with Löwdin's projections of the states", "program": "our DFT code", "known_error": "In our tests on 61 crystals, our DFT code and VASP agreed within 0.05 eV on a centre and 1 point on a share nine times in ten, but another choice of orbitals often changes a share by 10 to 60% of itself, and typically moves a centre by 0.1 eV, or by 0.3 for an early metal's d and 0.7 for a metal's p."}, "notes": ["Our DFT code projects the states on free atoms' orbitals, made orthogonal by Löwdin's method, and our own script averages over energy, so counts and shares are approximate.", "A shell's centre is the mean energy of the middle 80% of its filled states, over all its element's atoms, and its marks are the means around their 10% and 90% points. Its count includes its share of the bonds, so a formally empty shell has one too.", "Energies are from the Fermi level, and states are counted down to −12 eV, or −17 for Zr 4d. A shell may have gaps between its marks, so its centre is a mean and needn't be a level. Weight in a distant band can pull a mark far out, and the centre too.", "Densities of states are of both spins, and are converged to about 5%, except beside narrow peaks and in dips. Those at the Fermi level are averaged over about 0.1 eV, so beside a steep edge they take in its tail.", "The rest of the states lies in shells that aren't named, such as most elements' outer s, or in no orbital, as between the atoms. Most metals' empty p shells aren't projected on, so their neighbours' counts and shares take in part of that weight."], "values": {"filled_shells": {"Zr 4d": {"electrons_per_atom": 3.0, "centre_eV": -1.66, "lower_mark_eV": -4.2, "upper_mark_eV": -0.4}, "Pd 4d": {"electrons_per_atom": 9.2, "centre_eV": -3.83, "lower_mark_eV": -4.6, "upper_mark_eV": -2.3}, "Ag 4d": {"electrons_per_atom": 9.7, "centre_eV": -5.35, "lower_mark_eV": -5.8, "upper_mark_eV": -4.6}}, "states_at_the_fermi_level_per_eV_per_atom": 0.56, "mean_states_per_eV_per_atom_in_ranges_from_the_fermi_level": {"−1.5 to 0 eV": 1.01, "−0.3 to 0 eV": 0.62, "0 to 0.3 eV": 0.6, "0 to 1.5 eV": 1.01}, "shares_at_the_fermi_level_percent": {"Zr 4d": 71, "Pd 4d": 11, "Ag 4d": 1, "the rest": 18}, "states_at_the_fermi_level_per_eV_per_atom_of_its_element": {"Zr 4d": 0.59, "Pd 4d": 0.25, "Ag 4d": 0.038}}, "structure": {"cell": {"a": 3.319, "c": 22.165}, "sites": [["Zr", "2g", 0, 0, 0.1683], ["Zr", "2g", 0, 0, 0.322], ["Zr", "2h", 0.5, 0.5, 0.0768], ["Zr", "2h", 0.5, 0.5, 0.4142], ["Pd", "1a", 0, 0, 0], ["Pd", "2h", 0.5, 0.5, 0.2455], ["Ag", "1b", 0, 0, 0.5]], "relaxed_in": "r²SCAN", "starting_structure": "a calculated one from the Materials Project"}, "ground_state": {"method": "r²SCAN", "program": "our DFT code", "energy_above_hull_meV_per_atom": 0, "magnetic_order": "none"}, "notes_on_the_results": {"notes": ["Within 1.5 eV of the Fermi level the density of states, per eV and atom and averaged over about 0.1 eV, is highest (1.91) at −0.85 eV. It stays above half of that from −1.23 to −0.68 eV. Within 1.5 eV of the Fermi level it is lowest (0.56) at the Fermi level."]}, "run_times": {"this_property": ["Our DFT code, r²SCAN single point with density of states (12 atoms, 363 k-points, 1,200-point k-mesh for the density of states): 32 s on 16 vCPUs (AMD EPYC)."]}}